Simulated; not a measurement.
{"formula": "KHg2O2I", "space_group": "P6_222", "property": "spin–orbit splittings at the band edges", "method": {"name": "r²SCAN with spin–orbit coupling", "program": "dft", "known_error": "In our tests on 11 semiconductors with no atom heavier than tellurium, r²SCAN's split-off energies were typically 5% under the measured ones (in Carrier and Wei, arXiv:cond-mat/0403409), while its gaps are usually too narrow, and its spin splittings have had only one test against measurement (Sakano et al., arXiv:1205.3005)."}, "notes": ["The bands, and so the gap, were made self-consistent with spin–orbit coupling, with no atom moved.", "Coordinates of k are in the reciprocal axes of the conventional cell.", "The remaining notes are on the crystal's structure and ground state.", "The gap in r²SCAN+rVV10 is typically 20 to 30% too narrow, by our tests.", "With spin–orbit coupling a gap in r²SCAN+rVV10 is usually too narrow, so it needn't be nearer the real one than the gap without."], "structure": {"cell": {"a": 6.869, "c": 10.719}, "sites": [["K", "3a", 0, 0, 0], ["Hg", "6f", 0.5, 0, 0.1681], ["O", "6j", 0.1624, 0.3248, 0.5], ["I", "3d", 0.5, 0, 0.5]], "relaxed_in": "r²SCAN+rVV10", "starting_structure": "a guess, made by putting other elements into another crystal's structure, and relaxing or resizing it with learned potentials"}, "values": {"r²SCAN_gap_without_the_coupling_eV": 2.18, "r²SCAN_gap_with_the_coupling_eV": 2.01, "valence_top_at": "near k = (0.5, 0, 0.08)", "conduction_bottom_at": "Γ", "valence_spin_splitting_meV": 5, "valence_spin_splitting_coefficient_α_eV_Å": 0.08, "conduction_spin_splitting_meV": 0, "conduction_spin_splitting_coefficient_α_eV_Å": "under 0.05"}, "ground_state": {"method": "r²SCAN+rVV10", "program": "dft", "energy_above_hull_meV_per_atom": 0, "magnetic_order": "none"}, "notes_on_the_results": {"notes": ["Without the coupling, neither edge is a threefold level that lies clear of the other bands, so no split-off energy is given.", "Spins at the valence edge: the band's two branches lie 5.0 meV apart. The edge lies 0.049 Å⁻¹ from M, where time reversal makes them meet, and 1.5 meV higher than the band there. Near M they part by 2αk, with a linear coefficient α of 0.08 eV Å along [2 1 0], 0.05 along [0 0 1], and under 0.05 at right angles to both. The spins point towards the point or away from it, in a radial pattern. Their component along any one axis makes up at most 60% of their squared length, with each direction of k weighted by its splitting squared. Rashba's pattern makes up 0% of the spins' squared length, with the same weights.", "Spins at the conduction edge: the band's two branches lie within 1 meV of each other. Near Γ they have no splitting that is linear in k, or one with a coefficient under 0.05 eV Å. The fit gives about 0.014, which is too small to be resolved here."]}, "run_times": {"this_property": ["r²SCAN single point, 2 runs (18 atoms): 24 s (48 k-points) and 79 s (144 k-points) on 4 vCPUs (Intel Xeon).", "r²SCAN single point with band energies, 2 runs (18 atoms, 48 k-points): 37 s (bands at 8 k-points) and 48 s (bands at 21 k-points) on 4 vCPUs (Intel Xeon).", "r²SCAN+SOC single point with band energies (18 atoms, 48 k-points, with a search for the band edges over many further k-points): 2.6 min on 16 vCPUs (Intel Xeon).", "Together these used 54 vCPU-minutes."]}}